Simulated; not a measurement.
{"material": "amorphous Ni₄₄Ti₂₇Al₁₉P₁₀", "nominal_atomic_percent": {"Al": 19.0, "Ni": 44.0, "P": 10.0, "Ti": 27.0}, "how_its_cells_were_made": "The learned potential PET-MAD-S 1.6 cooled 6 melts of about 100 atoms (starting temperature 1900 to 2000 K) at 20 to 22 K/ps, with its pressure corrected to DFT's, to 45% of their starting temperature, and then to 300 K in a few ps. VASP, in r²SCAN at one k-point, without spin, then relaxed each glass's atoms and volume at 0 K. So fast a quench leaves more disorder than a real glass has, and the composition may really crystallise or unmix.", "cell": "Number 2 of 6. One cell's values scatter about the glass's.", "atoms_in_the_cell": {"Al": 20, "Ni": 45, "P": 10, "Ti": 28}, "structure": {"method": "A learned potential's quench, relaxed in r²SCAN by VASP.", "cubic_cell_side_angstrom": 11.05, "positions_angstrom": {"Al": [[8.39, 3.32, 8.5], [10.28, 10.49, 1.53], [7.09, 7.3, 4.96], [9.76, 0.52, 6.59], [3.11, 0.4, 7.91], [7.19, 8.37, 7.33], [10.37, 6.5, 1.63], [0.22, 7.88, 7.42], [4.53, 2.0, 10.46], [7.17, 2.25, 3.86], [1.87, 0.18, 0.63], [8.88, 4.13, 2.77], [2.84, 8.85, 8.2], [2.01, 4.59, 9.24], [0.81, 1.53, 8.22], [7.38, 10.53, 0.8], [3.8, 6.54, 9.25], [5.58, 3.5, 5.58], [2.73, 5.93, 5.0], [9.61, 6.47, 4.28]], "Ni": [[10.94, 5.76, 10.41], [4.71, 1.79, 3.43], [3.72, 9.97, 6.08], [6.14, 1.79, 1.31], [3.79, 4.29, 10.81], [7.14, 4.92, 4.02], [9.06, 6.92, 6.72], [10.52, 10.85, 4.09], [7.44, 10.74, 7.12], [5.27, 10.0, 8.01], [3.64, 10.91, 10.03], [10.87, 0.99, 10.6], [8.14, 0.16, 4.89], [2.13, 8.09, 5.78], [2.2, 6.28, 7.47], [5.04, 5.81, 4.84], [9.55, 9.52, 7.92], [1.44, 4.09, 0.63], [7.81, 2.09, 6.47], [3.35, 3.8, 4.16], [6.92, 2.45, 9.99], [2.52, 8.92, 10.72], [0.89, 1.41, 5.77], [0.45, 6.22, 5.72], [3.42, 2.74, 8.25], [9.46, 10.03, 10.41], [6.14, 8.51, 1.74], [6.39, 11.01, 3.05], [7.4, 9.32, 9.43], [1.19, 7.04, 3.46], [7.96, 6.81, 2.6], [10.22, 2.82, 7.11], [8.8, 8.41, 1.01], [8.74, 0.93, 2.64], [10.18, 4.2, 0.99], [2.07, 2.15, 10.29], [1.28, 7.35, 9.44], [6.07, 0.21, 10.08], [4.02, 4.72, 6.87], [6.2, 9.5, 5.31], [6.4, 5.86, 6.86], [6.23, 6.92, 9.09], [5.88, 0.93, 5.55], [0.09, 8.36, 0.24], [10.27, 8.46, 2.99]], "P": [[8.01, 5.69, 8.3], [6.1, 3.91, 0.26], [3.16, 4.85, 2.03], [3.91, 8.24, 1.29], [0.93, 9.14, 4.27], [7.18, 7.52, 10.99], [5.81, 6.52, 2.96], [10.55, 4.34, 5.5], [1.58, 2.43, 3.94], [4.54, 10.73, 4.2]], "Ti": [[9.33, 7.58, 9.53], [0.86, 4.65, 3.19], [10.59, 5.28, 8.01], [1.13, 10.24, 6.46], [10.0, 2.18, 4.47], [5.08, 8.94, 10.2], [3.0, 2.4, 1.8], [5.39, 4.02, 2.58], [3.96, 8.29, 3.81], [5.2, 6.17, 0.61], [3.48, 1.7, 5.62], [4.56, 7.48, 6.6], [4.46, 10.76, 1.48], [8.53, 0.62, 9.03], [5.54, 4.41, 8.8], [2.1, 6.51, 0.64], [8.08, 9.41, 3.24], [0.61, 10.0, 9.4], [1.65, 8.91, 1.97], [5.72, 1.48, 7.92], [10.78, 3.23, 9.99], [8.68, 2.05, 0.56], [9.51, 9.04, 5.53], [8.16, 5.19, 10.74], [8.22, 4.41, 5.95], [2.19, 0.1, 3.51], [1.7, 3.8, 6.54], [0.11, 2.09, 1.87]]}}, "density": {"method": "The volume that VASP's r²SCAN gave after the learned potential's quench.", "known_error": "Against 31 measured amorphous metals it was 3% high on average, and its root-mean-square error in a change was 9%.", "g_per_cm3": 5.95}, "resistivity": {"method": "Calculated by the Kubo–Greenwood formula, in r²SCAN without spin, by our plane-wave PAW DFT code, at 500 eV on a shifted 3×3×3 mesh. The formula's delta function is broadened to a half-width of 0.1 eV at 1/e of its height. The conductivity is averaged over the axes. The structure is VASP's relaxed one, with no thermal motion, so the temperature enters only by the Fermi function. Spin–orbit coupling, localisation beyond the cell, and a real sample's impurities, voids and surfaces are left out.", "known_error": "It narrowly missed our bar on 93 measured amorphous metals with under 40% of Mn, Fe and Co. It was about 10% low on average, and the root-mean-square error of the logarithm was 26% (32% among films), against 53% for one constant. By a split made afterwards, the 71 that are based on transition metals give 21% against 28%, with 83% of clearly different pairs in the right order, where our bar is 85%. All ten that measure over 300 µΩ cm came out at 0.4 to 0.7 of that. Only one of the 93 held nitrogen, and none was a boride or phosphide of an early transition metal.", "cautions": ["Some of these results are doubtful; see the notes after them."], "at_300_k_microohm_cm": 220.0, "at_other_broadenings_microohm_cm": {"0.05 eV": 237.0, "0.2 eV": 208.0, "0.4 eV": 198.0}, "notes_on_the_results": {"cautions": ["In this cell, the program found no broadening at which the conductivity is level at 300 K.", "The ten checked alloys that were calculated at over 200 µΩ cm came out at 0.5 to 1.4 of their measured values, and mostly too low."]}}, "density_of_states": {"method": "Our sums over the same levels, in r²SCAN without spin, by our plane-wave PAW DFT code, each broadened by exp(−x²/s²) with s = 0.15 eV, and counting both spins.", "known_error": "It wasn't checked against measurements. A measured Sommerfeld coefficient is larger than the bare one, by the electrons' coupling to vibrations and spins.", "at_the_fermi_level_per_ev_and_atom": 0.66}, "run_times": ["r²SCAN ground state and Kubo–Greenwood sums in our DFT code (103 atoms): 198 s on 16 vCPUs (AMD EPYC)."]}